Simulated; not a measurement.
{"material": "amorphous Sn₅₀In₃₀Ge₂₀ oxide", "family": "amorphous oxide semiconductors", "design": {"base": "Sn", "second": "In", "second_percent": 30, "third": "Ge", "third_percent": 20, "fourth": null, "fourth_percent": 0}, "nominal_atomic_percent": {"Ge": 7.02, "In": 10.53, "O": 64.91, "Sn": 17.54}, "method": "One cell of this glass, which learned potentials quenched from the melt and DFT then relaxed. One cell's values scatter about the glass's. Springs kept the hot anions from pairing. So fast a quench leaves more disorder than a real glass has, and the composition may really crystallise or unmix. VASP then calculated the cells in r²SCAN+rVV10 at one k-point, without spin. A cell counts as relaxed if no force is over 0.15 eV/Å. A learned potential proposes how the ions follow a strain or a field, and directions in which it slides are pinned. That can leave one cell's modulus a fifth too high. The moduli are Voigt's averages, an upper bound. Neighbours are counted within 1.32 times the cation's usual distance to its three nearest anions, and their means are over the cations. The mean bond length averages each kind of bond's median. The formation energy is from the elements' crystals and molecules, whose runs had their own cutoff and k-meshes, with no correction. The electrons' responses are plain r²SCAN's. ε∞ is from our DFT code, by perturbation theory on a 3×3×3 mesh, with the cells as VASP had relaxed them. The ions' part of κ is VASP's, with Born charges from a finite field at one k-point. The spectrum is VASP's, of independent electrons on a 3×3×3 mesh, with the empty bands raised by HSE06's shift. Tauc's line is fitted where α is 30,000 to 200,000 per cm, and no gap is given where it ends well below the cells' lowest transitions. The index is at 633 nm, from our DFT code's ε∞, with that spectrum's dispersion.", "check_against_measurements": {"summary": "Against measurements on dense films and bulk glasses of oxides and oxynitrides, this method's mean error, and its root-mean-square error in a change, were: density 1% low and 5% (45 cases); Young's modulus 18% low and 21% (29 cases); index 1% high and 3% (34 cases); dielectric constant κ 3% low and 37% (76 cases); Tauc gap 13% low and 23% (31 cases, and 1 with no value). Over amorphous materials of all sorts, they were 1% high and 2% for 50 bond lengths, and 1% high and 13% for 53 coordination numbers. No formation energy or thermal conductivity was compared. Those cases had ε∞ from VASP's finite field at one k-point, so the index and κ with our DFT code's ε∞ haven't been compared with measurements.", "properties": {"density": {"bar": "met", "least_change_taken_as_resolved": "12%"}, "Young's modulus": {"bar": "missed, with an error in a change of 21% (23% among films), against a bar of 11% and 64% for predicting no change", "least_change_taken_as_resolved": "26%"}, "refractive index": {"bar": "missed, with an error in a change of 4.1% among films, against a bar of 3.5% and 19% for predicting no change", "least_change_taken_as_resolved": "7%"}, "dielectric constant κ": {"bar": "missed, with an error in a change of 37% (45% among films), against a bar of 15% and 90% for predicting no change", "least_change_taken_as_resolved": "57%"}, "mean bond length": {"bar": "missed, with an error in a change of 2.7% among films, against a bar of 2% and 22% for predicting no change", "least_change_taken_as_resolved": "4%"}, "mean coordination number": {"bar": "missed, with an error in a change of 13% (15% among films), against a bar of 10% and 69% for predicting no change", "least_change_taken_as_resolved": "17%"}}}, "atoms_in_the_cell": {"Ge": 7, "In": 10, "O": 63, "Sn": 17}, "density_g_per_cm3": 6.309, "youngs_modulus_gpa": 110.932, "mean_coordination": 5.647, "mean_bond_length_angstrom": 2.056, "formation_energy_ev_per_atom": -1.76, "static_dielectric_constant": 14.705, "refractive_index": 2.079, "tauc_gap_ev": 2.484, "bulk_modulus_gpa": 102.577, "shear_modulus_gpa": 42.027, "electronic_dielectric_constant": 4.12, "hse06_gap_between_levels_at_gamma_ev": 2.199, "failures": [], "structure_from_the_learned_potential": {"cubic_cell_side_angstrom": 10.746, "positions_angstrom": {"Ge": [[7.528, 9.56, 5.379], [10.117, 4.65, 9.32], [0.439, 6.577, 0.888], [8.277, 8.454, 0.417], [5.734, 7.378, 0.761], [4.664, 3.576, 0.39], [5.013, 1.312, 2.8]], "In": [[7.972, 4.491, 0.932], [2.013, 6.342, 3.463], [5.615, 5.671, 6.551], [2.165, 10.357, 3.453], [6.07, 0.298, 0.097], [3.313, 6.349, 9.229], [8.699, 7.211, 7.232], [8.883, 10.567, 8.476], [0.039, 3.861, 2.377], [0.45, 5.169, 6.328]], "O": [[2.445, 1.518, 8.334], [1.463, 5.353, 1.754], [1.525, 1.424, 4.497], [4.719, 10.565, 6.789], [10.126, 6.092, 8.286], [3.937, 5.184, 7.589], [10.105, 5.244, 0.28], [6.121, 1.563, 4.318], [4.689, 4.912, 1.518], [6.294, 3.787, 10.45], [7.275, 9.877, 7.103], [1.093, 2.412, 1.431], [9.069, 2.651, 1.469], [4.036, 2.75, 3.258], [6.344, 6.469, 3.565], [10.009, 7.799, 10.693], [8.564, 8.184, 2.441], [4.038, 2.696, 6.024], [1.722, 9.708, 9.359], [5.221, 2.312, 8.246], [7.748, 8.821, 9.42], [6.155, 9.46, 4.356], [6.373, 4.305, 5.157], [4.643, 1.856, 0.875], [7.463, 2.056, 6.866], [3.941, 8.27, 7.91], [1.221, 6.784, 5.322], [1.651, 6.978, 10.387], [0.85, 3.751, 9.221], [0.932, 4.272, 4.266], [7.377, 6.641, 0.652], [1.763, 3.512, 6.723], [9.118, 10.081, 0.778], [4.452, 7.531, 1.925], [10.317, 1.071, 9.544], [3.518, 4.091, 9.898], [9.167, 2.681, 4.53], [8.39, 0.188, 4.821], [9.026, 5.647, 5.549], [10.285, 0.828, 6.907], [7.467, 1.07, 9.511], [3.56, 5.031, 4.279], [0.994, 10.316, 1.615], [6.675, 7.26, 7.346], [7.223, 4.608, 7.6], [6.523, 9.002, 0.882], [9.935, 8.806, 7.817], [9.73, 0.712, 2.855], [6.598, 0.758, 2.051], [4.852, 10.157, 9.449], [9.112, 5.21, 2.677], [1.773, 6.928, 7.801], [8.505, 8.092, 5.232], [2.13, 9.747, 6.446], [6.838, 3.512, 2.534], [9.909, 3.636, 7.198], [2.899, 8.345, 3.974], [0.285, 9.717, 4.308], [4.517, 7.194, 5.544], [5.117, 7.177, 9.892], [4.113, 10.582, 2.93], [0.46, 7.569, 2.382], [8.704, 3.717, 9.704]], "Sn": [[0.504, 2.155, 8.043], [2.693, 7.89, 6.191], [10.19, 9.365, 2.49], [4.923, 8.088, 3.776], [3.147, 10.308, 8.112], [7.079, 2.934, 8.788], [0.619, 8.129, 9.017], [10.339, 0.805, 4.908], [10.52, 1.108, 0.824], [5.603, 1.468, 6.287], [7.966, 1.829, 3.083], [8.232, 3.765, 5.997], [5.873, 8.754, 8.393], [2.575, 3.177, 4.711], [8.359, 6.638, 3.779], [5.325, 4.511, 3.404], [3.457, 3.27, 7.977]]}}, "structure_relaxed_by_dft": {"cubic_cell_side_angstrom": 10.721, "positions_angstrom": {"Ge": [[7.54, 9.553, 5.354], [10.09, 4.626, 9.291], [0.438, 6.543, 0.882], [8.236, 8.42, 0.413], [5.693, 7.339, 0.745], [4.649, 3.566, 0.402], [5.025, 1.305, 2.803]], "In": [[7.959, 4.484, 0.936], [2.036, 6.339, 3.437], [5.588, 5.675, 6.528], [2.163, 10.337, 3.397], [6.06, 0.28, 0.109], [3.301, 6.33, 9.189], [8.644, 7.189, 7.228], [8.871, 10.541, 8.479], [0.047, 3.842, 2.395], [0.479, 5.189, 6.326]], "O": [[2.434, 1.503, 8.341], [1.472, 5.326, 1.752], [1.542, 1.42, 4.463], [4.755, 10.475, 6.862], [10.077, 6.099, 8.294], [3.921, 5.153, 7.557], [10.077, 5.216, 0.28], [6.12, 1.55, 4.333], [4.69, 4.913, 1.522], [6.278, 3.779, 10.433], [7.282, 9.911, 7.071], [1.114, 2.404, 1.43], [9.057, 2.652, 1.47], [4.041, 2.746, 3.261], [6.333, 6.471, 3.571], [9.967, 7.769, 10.668], [8.539, 8.177, 2.433], [4.021, 2.611, 6.028], [1.647, 9.668, 9.342], [5.214, 2.295, 8.242], [7.694, 8.803, 9.386], [6.141, 9.454, 4.366], [6.363, 4.294, 5.153], [4.643, 1.845, 0.899], [7.464, 2.064, 6.86], [3.883, 8.234, 7.909], [1.198, 6.796, 5.27], [1.639, 6.937, 10.344], [0.867, 3.745, 9.204], [0.945, 4.262, 4.274], [7.351, 6.614, 0.646], [1.768, 3.497, 6.709], [9.091, 10.058, 0.742], [4.419, 7.5, 1.929], [10.293, 1.091, 9.512], [3.501, 4.071, 9.883], [9.171, 2.69, 4.516], [8.39, 0.211, 4.783], [9.011, 5.645, 5.544], [10.274, 0.834, 6.878], [7.43, 1.059, 9.481], [3.563, 5.02, 4.29], [1.01, 10.282, 1.574], [6.624, 7.302, 7.268], [7.21, 4.629, 7.594], [6.482, 8.967, 0.894], [9.892, 8.786, 7.781], [9.727, 0.709, 2.827], [6.614, 0.744, 2.057], [4.787, 10.114, 9.483], [9.102, 5.216, 2.672], [1.732, 6.873, 7.743], [8.514, 8.088, 5.22], [2.116, 9.762, 6.438], [6.831, 3.499, 2.537], [9.896, 3.651, 7.2], [2.882, 8.353, 3.953], [0.288, 9.684, 4.281], [4.483, 7.199, 5.52], [5.105, 7.13, 9.847], [4.129, 10.542, 2.932], [0.462, 7.549, 2.366], [8.688, 3.682, 9.687]], "Sn": [[0.508, 2.157, 8.013], [2.659, 7.899, 6.159], [10.174, 9.341, 2.453], [4.905, 8.103, 3.758], [3.103, 10.271, 8.14], [7.064, 2.937, 8.771], [0.577, 8.068, 8.985], [10.344, 0.799, 4.887], [10.508, 1.115, 0.815], [5.615, 1.42, 6.299], [7.966, 1.822, 3.085], [8.221, 3.771, 5.983], [5.825, 8.809, 8.31], [2.587, 3.164, 4.708], [8.348, 6.638, 3.774], [5.327, 4.513, 3.403], [3.453, 3.246, 7.97]]}}, "run_times": ["r²SCAN response to a field in our DFT code, 4 runs (97 atoms): 27 to 36 s each on one H100."]}